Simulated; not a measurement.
{"formula": "SrO2", "space_group": "I4/mmm", "property": "pair of antisites", "of": {"defect": "O and Sr on each other's sites", "ends_as": "another defect, in which an exchanged atom lies far from the site that it was given", "charge": 0}, "method": {"name": "r²SCAN supercell, relaxed in a fixed cell", "program": "dft", "known_error": "It wasn't checked against measurement; in seven tests a larger cell changed it by up to 0.34 eV, and may change it by more where the two atoms aren't neighbours or leave their sites."}, "notes": ["Those differ slightly, which adds to the error of any difference between the runs, and can by itself fail a check.", "Two nearby atoms of unlike elements, from among O and Sr, were exchanged in a supercell of 60 atoms that repeats every 10.4 Å, and all atoms were relaxed in the fixed cell.", "Only the neutral defect was calculated, though in a crystal with a gap a charged one may cost less.", "The remaining notes are on the crystal's structure and ground state.", "A real form can lie above another if it is made at high pressure or temperature. DFT can also misrank two forms, as r²SCAN puts rutile above anatase, and hcp Co above bcc.", "The gap in r²SCAN is typically 20 to 30% too narrow, by our tests."], "caution": "Some of these results are doubtful; see the notes after them.", "structure": {"cell": {"a": 3.538, "c": 6.675}, "sites": [["Sr", "2a", 0, 0, 0], ["O", "4e", 0, 0, 0.3885]], "relaxed_in": "r²SCAN", "starting_structure": "a measured one from the Crystallography Open Database"}, "values": {"energy_to_exchange_two_nearby_atoms_eV": 6.96}, "ground_state": {"method": "r²SCAN", "program": "dft", "energy_above_hull_meV_per_atom": 9, "magnetic_order": "none"}, "notes_on_the_results": {"notes": ["The cheapest pair that stays exchanged is O–Sr (4.08 Å), whose exchange takes 6.96 eV.", "The exchanged Sr ends 0.9 Å and the exchanged O ends 1.4 Å from the site that it was given, so the energy is that of what the swap turns into, and not of a plain pair of antisites. The distances that shorten by 0.4 Å or more, to under 3.6 Å, are 1 O–Sr from 2.59 to 2.15 Å, 4 O–Sr from 3.11 to 2.43 Å, 1 O–O from 2.59 to 1.46 Å, 4 O–Sr from 4.17 to 3.02 Å, 1 O–Sr from 4.08 to 3.58 Å, 4 O–O from 3.54 to 3.04 Å and 4 more, which may include new bonds. Besides, 2 Sr and 1 O move by 0.9 to 1.4 Å.", "The crystal's gap in r²SCAN is 3.48 eV, and the swap leaves 4.0 electrons in it, about 0.7 eV above the valence band.", "A learned potential (PET-OMat) finds the crystal itself ready to distort, which may be its own error, so DFT started from the undistorted crystal. Other minima weren't looked for, and one may be lower. O–Sr (2.61 Å), O–Sr (2.59 Å) and O–Sr (4.39 Å) don't count, since on relaxing one of the two atoms goes back to its own site, or to another site of its element, or a like atom takes the site that it left. The relaxation kept any symmetry that the pair has, which may be all that stops its atoms from going back.", "The remaining notes are on the crystal's structure and ground state.", "The crystal lies 9 meV per atom above another structure of this formula, one from OQMD in space group C2/c."]}, "run_times": {"this_property": ["The learned potential PET-OMat, relaxations of a supercell with an antisite pair, 2 runs (60 atoms, 2 defect positions): 82 to 83 s each on 16 vCPUs (AMD EPYC).", "r²SCAN relaxation in a fixed cell, 6 runs (60 atoms, 2×2×2 k-mesh): from 14 s (6 steps) to 92 s (33 steps) on 16 vCPUs (AMD EPYC), summing to 4.3 min.", "r²SCAN single point, 9 runs (60 atoms): from 11 s (16 k-points) to 29 s (2×2×2 k-mesh, spin-polarised) on 16 vCPUs (AMD EPYC), summing to 2.8 min.", "r²SCAN single point, 2 runs (3 atoms): 4 s (160 k-points) and 5 s (320 k-points) on 4 vCPUs (AMD EPYC).", "r²SCAN single point, 2 runs (60 atoms, 2×2×2 k-mesh, spin-polarised): 32 s each on 16 vCPUs (AMD EPYC).", "Together these used 2.9 vCPU-hours.", "Its runs, timed or not, include those on the perfect crystal."]}}